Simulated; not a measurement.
{"formula": "Tl4Ac3ScS8", "space_group": "R-3m", "property": "Bader charges", "method": {"name": "r²SCAN+rVV10, with Bader's analysis of the density", "program": "our DFT code", "known_error": "In our tests on over 100 crystals, our DFT code's and VASP's mean charges of an element differed by 0.01 e in the median, and by about 0.3 e at most, in perchlorates, where our DFT code's match a calculation with all the electrons."}, "notes": ["A Bader charge is not an oxidation state: in a salt it's usually smaller, and in an alloy it also counts how the atoms share the space.", "Our own script averages the atoms' charges, and gives any maximum of the density on a bond between two like atoms of a non-metal or metalloid to those atoms.", "The values leave out spin–orbit coupling.", "The remaining notes are on the crystal's structure and ground state.", "The gap in r²SCAN+rVV10 is typically 20 to 30% too narrow, by our tests.", "With spin–orbit coupling a gap in r²SCAN+rVV10 is usually too narrow, so it needn't be nearer the real one than the gap without."], "structure": {"cell": {"a": 8.503, "c": 22.133}, "sites": [["Tl", "3a", 0, 0, 0], ["Tl", "9e", 0.5, 0, 0], ["Sc", "3b", 0, 0, 0.5], ["Ac", "9d", 0.5, 0, 0.5], ["S", "6c", 0, 0, 0.2399], ["S", "18h", 0.1519, 0.8481, 0.5679]], "relaxed_in": "r²SCAN+rVV10", "starting_structure": "a calculated one from the Alexandria database"}, "values": {"mean_charges_e": {"Tl": 0.59, "Sc": 1.9, "Ac": 2.04, "S": -1.3}, "mean_basin_volumes_Å3": {"Tl": 31.7, "Sc": 11.2, "Ac": 24.5, "S": 31.3}}, "ground_state": {"method": "r²SCAN+rVV10", "program": "our DFT code", "energy_above_hull_meV_per_atom": 85, "magnetic_order": "none"}, "run_times": {"this_property": ["Our DFT code, r²SCAN+rVV10 single point with Bader charges (16 atoms, 108 k-points): 57 s on 4 vCPUs (Intel Xeon)."]}}